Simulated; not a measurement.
{"material": "amorphous Al₆₂Si₃₈ oxide", "nominal_atomic_percent": {"Al": 23.05, "O": 62.83, "Si": 14.13}, "how_its_cells_were_made": "The learned potential PET-MAD-S 1.6 cooled 6 melts of about 100 atoms (starting temperature 3500 to 4000 K) at 78 to 89 K/ps, with its pressure corrected to DFT's, to 45% of their starting temperature, and then to 300 K in a few ps. VASP, in r²SCAN+rVV10 without spin, then relaxed each glass's atoms and volume at 0 K. Springs kept the hot anions from pairing. So fast a quench leaves more disorder than a real glass has, and the composition may really crystallise or unmix.", "cell": "Number 1 of 6. One cell's values scatter about the glass's.", "atoms_in_the_cell": {"Al": 22, "O": 61, "Si": 14}, "structure": {"method": "A learned potential's quench, last relaxed in r²SCAN+rVV10 by our DFT code.", "cubic_cell_side_angstrom": 10.98, "positions_angstrom": {"Al": [[6.33, 6.59, 2.14], [8.8, 0.71, 10.01], [3.16, 6.7, 10.02], [3.58, 5.27, 7.23], [8.36, 10.05, 7.36], [0.96, 7.22, 6.56], [6.01, 3.32, 2.13], [7.47, 7.64, 7.05], [0.49, 10.82, 8.87], [8.72, 5.92, 0.38], [4.51, 3.62, 9.34], [1.82, 10.29, 2.94], [5.49, 1.32, 10.77], [7.61, 3.61, 9.7], [0.31, 0.99, 0.88], [5.53, 9.6, 5.5], [10.03, 1.01, 3.27], [0.69, 1.82, 6.09], [3.33, 2.0, 1.9], [0.61, 9.82, 6.16], [9.56, 8.51, 9.55], [3.5, 8.41, 7.51]], "O": [[4.35, 8.11, 5.84], [2.42, 1.8, 5.67], [3.87, 4.96, 10.39], [6.03, 2.87, 10.01], [7.13, 0.47, 10.81], [0.11, 8.1, 5.25], [2.6, 4.17, 8.17], [4.31, 10.84, 5.44], [8.42, 8.47, 8.25], [7.72, 3.76, 8.01], [9.02, 8.87, 3.61], [10.76, 1.56, 4.68], [3.85, 2.06, 9.83], [7.57, 5.14, 10.38], [9.62, 9.8, 6.05], [0.13, 4.52, 9.37], [1.85, 8.72, 6.97], [6.76, 4.27, 5.74], [10.88, 9.24, 8.78], [3.05, 6.38, 1.21], [3.04, 3.71, 1.74], [8.54, 7.32, 5.72], [6.27, 8.95, 10.26], [4.44, 5.41, 5.49], [8.6, 0.43, 8.33], [0.59, 0.33, 7.13], [10.98, 6.51, 7.76], [6.81, 9.34, 6.68], [1.75, 10.33, 4.75], [3.62, 6.77, 8.23], [6.59, 6.27, 7.48], [4.47, 9.51, 8.37], [7.86, 6.88, 1.48], [8.45, 0.38, 3.26], [3.2, 7.04, 3.62], [5.39, 4.97, 1.52], [10.15, 2.08, 1.74], [6.26, 6.06, 3.81], [2.13, 10.85, 9.47], [5.09, 7.81, 1.99], [5.06, 4.31, 7.81], [0.32, 10.95, 2.33], [1.33, 2.27, 9.36], [0.38, 3.21, 7.06], [2.97, 0.79, 3.2], [9.85, 6.84, 10.17], [2.58, 9.01, 2.12], [8.78, 2.52, 10.54], [4.56, 10.81, 10.75], [9.72, 4.62, 1.03], [5.04, 1.98, 1.42], [10.59, 0.56, 10.33], [7.68, 3.11, 1.9], [1.46, 6.68, 9.99], [7.22, 9.6, 1.73], [2.36, 6.28, 6.03], [6.49, 9.68, 4.11], [8.82, 9.68, 10.65], [3.76, 8.22, 10.55], [2.08, 1.36, 0.69], [5.35, 3.5, 3.73]], "Si": [[0.14, 6.14, 9.32], [7.28, 9.81, 0.18], [6.65, 4.68, 7.29], [2.45, 1.31, 10.01], [4.7, 9.39, 9.98], [1.08, 3.59, 8.43], [9.06, 3.18, 1.09], [3.81, 4.94, 1.08], [5.78, 4.77, 4.6], [9.47, 8.42, 5.09], [2.99, 0.55, 4.9], [7.78, 9.9, 3.21], [3.52, 7.7, 2.12], [3.63, 6.81, 5.09]]}}, "density": {"method": "The volume that VASP's r²SCAN+rVV10 gave after the learned potential's quench.", "known_error": "It was 4% from the measured density (root mean square) in 45 oxide glasses and dense films.", "g_per_cm3": 2.46}, "thermal_conductivity": {"method": "Calculated by the harmonic theory of Allen and Feldman, in r²SCAN+rVV10 without spin, by our plane-wave PAW DFT code. That relaxed the cell's atoms again at its volume, to 0.003 eV/Å, and found its force constants by perturbation theory, at 500 eV and Γ. They were interpolated to 4×4×4 wavevectors, with the long-ranged forces of the Born charges. A mode's diffusivity sums its couplings to the others by the heat flux, and we gave that sum's delta function a Gaussian's standard deviation of 1.5 meV, which is four spacings of the lower half of the modes. The modes have Bose–Einstein statistics, and the structure is frozen at every temperature. Anharmonicity, the long free paths of sound waves, any electrons' heat and a film's interfaces are left out.", "known_error": "It usually reads low, and it failed its check on films. For about 55 bulk oxide glasses at room temperature, it gave a median 0.8 of the measured value, and 0.65 to 1.1 for eight in ten. About a quarter of those were measured as diffusivities, which we multiplied by our own heat capacities. For 19 oxide and nitride films the median was 0.8 too, but that range was 0.5 to 1.6, and it predicted the changes between one laboratory's films no better than assuming none. In–Zn and In–Ga–Zn oxides read 0.45 to 0.75, and no oxide of Hf or Zr could be checked. Other temperatures are nearly unchecked, and the cold values can be much lower still, as Si₃N₄'s was at 100 K.", "at_300_k_w_per_m_k": 0.932, "along_x_y_and_z_at_300_k_w_per_m_k": [0.927, 0.86, 1.01], "by_temperature_w_per_m_k": {"100 K": 0.423, "150 K": 0.614, "200 K": 0.753, "250 K": 0.855, "300 K": 0.932, "400 K": 1.03, "500 K": 1.1, "600 K": 1.14}}, "dielectric_response": {"method": "Perturbation theory in r²SCAN+rVV10 by our DFT code, on a shifted 2×2×2 mesh, with the ions' part from the harmonic modes at Γ. One soft mode can dominate that part in a cell.", "known_error": "These weren't themselves checked against measurements. In 356 oxide cells both constants were a median 2% above those of a method in VASP, whose static constant erred by about 25% against measured oxides. That one was 1.6 to 1.8 times too high for five of nine films with much La or Zr, and only 0.4 to 0.6 of the four highest measured constants, those of Nb₂O₅, SrTa₂O₆, LaLuO₃ and a bismuth borate.", "electronic_dielectric_constant": 2.34, "static_dielectric_constant": 5.62, "mean_born_charges_e": {"Al": 2.64, "O": -1.66, "Si": 3.08}}, "run_times": ["r²SCAN+rVV10 relaxation, perturbation theory with a field and Allen–Feldman sums in our DFT code (97 atoms): 326 s on 16 vCPUs (AMD EPYC)."]}